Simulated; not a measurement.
{"property": "cleavage", "host": "MoSi2", "host_structure": "C11b", "plane": "(1 1 0)", "series": ["The cleavage of C11b MoSi2", "The cleavage of C11b crystals on (1 1 0)"], "definition": "The work of separation is the energy to part the crystal at a cut, per unit area, and so is the sum of the two new faces' energies. The rigid one moves the two sides apart with no atom relaxed, and the traction is its slope with the opening. The cut is the one with the lowest relaxed work that was found in the plane's own cell, and the lowest work also counts any wider cell that was searched. Griffith's toughness is the stress intensity at which a sharp mode-I crack on this plane releases the lowest work, by anisotropic elasticity in plane strain. It is given as a range over the directions of the crack's front. It leaves out lattice trapping and plastic flow, so a ductile metal's real toughness is far higher. The z axis is the plane's normal, so a slab's upper face is (1 1 0).", "method": "r²SCAN in VASP 6.6.1 (a patched build), on 21 atoms that are 15.8 Å thick, in a cell of 4.52 × 4.52 Å at 60°, with about 12.5 Å of vacuum once they're apart. The learned potential PET-MAD ranked 3 cuts of the plane's own cell, and searched the lowest for other forms, in 38 relaxations from shakes and bursts of heat. It searched 2 doubled cells likewise, for reconstructions and stepped cuts, in 209 more. r²SCAN then relaxed the starts that are listed, and every value and structure here is DFT's. No atom was added or removed, and a reconstruction of a longer period would be missed. Proposed forms in which a layer peels off were left out, since in a metastable crystal they begin another phase. So were clean faces on which the search's heat or hard shakes had put an atom on another element's site, or sunk one metal below another, which takes diffusion. The slab's middle, with 3 of its atoms, was held as in the crystal. The rest was relaxed on 48 k-points, and the energy is on 108 k-points, with Methfessel–Paxton smearing of 0.2 eV and, where its faces differ, a dipole correction. A relaxation had that only if the slab has a gap and its two vacuum levels differ by over 1 eV. The closed cell has the same points in the plane, and its cut was opened by lengthening its third vector, with fewer points along that as it opens, which can move the curve's tail by up to 3% of the work. All values are from plane waves to 600 eV and the PAW datasets Mo_sv_GW and Si. Stresses were corrected for the basis's Pulay stress. Moments, parallel on each face, were tried on any d elements among the atoms that lose bonds. A magnetic state is given if it's over 4 meV lower, so where moments are just setting in, a traction can be too high by a few per cent of the peak. PBEsol, RPBE and r²SCAN+rVV10 repeated the key energies, and the traction at r²SCAN's peak, as single points on its structures, strained to their own lattices, but for r²SCAN+rVV10, which is on r²SCAN's. The other functionals had the starting moments of r²SCAN's magnetic states, and tried no others. Bader's charges are from critic2. Neighbours are listed out to 3.14 Å, or to 1.22 times the nearest one's distance if that is more, and gaps are those on the k-mesh. There is no spin–orbit coupling, zero-point motion or temperature.", "known_errors": "The main method missed its check against published measurements, most of them taken from abstracts or at second hand: Griffith's toughness was off by 64% (1.3 MPa√m) at the median of 12 measured planes of metallic crystals, and too low in 9, as plastic flow adds to the real one, and the order was right in 60% of the pairs whose measurements differ by over 30%. The plane of lowest toughness was one that is seen to cleave most readily in 36 of 47 crystals. In a sample of planes, a finer k-mesh or a thicker slab moved the work by under 1%, but by 3% where a face reconstructs deeply. Single points in a second code, our DFT code, on the same structures gave most works within 2%, and all within about 4%. With dispersion a slab still attracts its images: twice the vacuum raised such functionals' works by up to 0.013 J/m², which is 3% of a layered crystal's. A harder search of the wider cells was then added wherever a wider form competes, except in metallic elements, but such a plane may have a still lower one. The traction is that of the cut of the lowest rigid work, and on the learned potential another cut's peak is over 10% lower in 4% of planes.", "rigid_work_of_separation_J_per_m2": {"r2SCAN": 4.74, "PBEsol": 5.03, "RPBE": 4.18, "r2SCAN+rVV10": 5.31}, "relaxed_work_of_separation_J_per_m2": {"r2SCAN": 4.59, "PBEsol": 4.88, "RPBE": 4.03, "r2SCAN+rVV10": 5.16}, "agreement_on_the_lowest_work": "The methods span 1.13 J/m², or 24% of their mean size.", "peak_traction_GPa": {"r2SCAN": 35.8, "PBEsol": 37.4, "RPBE": 33.0, "r2SCAN+rVV10": 37.0}, "agreement_on_the_traction": "The methods span 4.4 GPa, or 12% of their mean size.", "opening_at_the_peak_r2SCAN_ang": 0.53, "Griffith_toughness_r2SCAN_MPa_sqrt_m": [1.4, 1.48], "stiffness_along_the_normal_r2SCAN_GPa": 471, "cut": {"bonds_broken_in_the_cell": "4 Mo–Si of 2.60 Å, 2 Si–Si of 2.63 Å", "outermost_atoms": "1 Mo + 2 Si on both faces", "gap_between_its_atomic_planes_ang": 2.26, "bonds_broken_per_nm2": 33.9, "rigid_work_per_broken_bond_r2SCAN_eV": 0.87}, "perfect_crystal_r2SCAN": {"space_group": "I4/mmm (139)", "conventional_cell_to_which_the_indices_refer": {"a_ang": 3.202, "c_ang": 7.817}, "atoms": [{"element": "Mo", "neighbours_ang": "8 Si at 2.605, 2 Si at 2.621", "bader_charge_e": 0.11}, {"element": "Si", "neighbours_ang": "1 Si at 2.575, 4 Mo at 2.605, 1 Mo at 2.621, 4 Si at 2.628", "bader_charge_e": -0.06}]}, "rigid_opening_r2SCAN": {"columns": ["opening_ang", "energy_J_per_m2", "traction_GPa"], "rows": ["0 | 0.0 | -0.04", "0.15 | 0.167 | 20.4", "0.3 | 0.562 | 31.0", "0.45 | 1.064 | 35.2", "0.53 | 1.349 | 35.8", "0.6 | 1.598 | 35.5", "0.8 | 2.282 | 32.3", "1.05 | 3.015 | 25.8", "1.4 | 3.73 | 15.5", "1.9 | 4.256 | 6.69", "2.6 | 4.547 | 2.5", "3.6 | 4.689 | 0.69", "apart | 4.742 | –"]}, "starts_on_the_coarser_mesh_r2SCAN": [{"start": "the rigid cut", "work_J_per_m2": 4.59, "ended": "as the one given"}, {"start": "the potential's lowest", "work_J_per_m2": 4.8}, {"start": "a shake of the best", "work_J_per_m2": 4.59}], "relaxed_slab_r2SCAN": {"work_function_eV": 4.08, "outermost_atoms_of_either_face": [{"element": "Si", "depth_ang": 0.0, "moved_outwards_ang": -0.02, "moved_sideways_ang": 0.02, "neighbours_ang": "1 Si at 2.544, 3 Mo at 2.599, 1 Si at 2.607, 1 Mo at 2.638, 2 Si at 2.643", "bader_charge_e": -0.09}, {"element": "Mo", "depth_ang": 0.07, "moved_outwards_ang": -0.09, "moved_sideways_ang": 0.0, "neighbours_ang": "2 Si at 2.508, 4 Si at 2.598, 2 Si at 2.638", "bader_charge_e": 0.09}, {"element": "Si", "depth_ang": 2.23, "moved_outwards_ang": 0.02, "moved_sideways_ang": 0.0, "neighbours_ang": "1 Mo at 2.508, 1 Si at 2.567, 2 Mo at 2.603, 1 Si at 2.607, 2 Mo at 2.624, 2 Si at 2.632, 1 Si at 2.642", "bader_charge_e": -0.03}, {"element": "Mo", "depth_ang": 2.27, "moved_outwards_ang": -0.02, "moved_sideways_ang": 0.0, "neighbours_ang": "2 Si at 2.590, 6 Si at 2.602, 2 Si at 2.625, 2 Mo at 3.153", "bader_charge_e": 0.12}], "structure": {"cell_ang": [[4.517, 0.0, 0.0], [2.247, 3.918, 0.0], [0.0, 0.0, 26.1]], "atoms_ang": ["Mo 2.270 -3.918 6.341", "Si -0.012 -5.240 6.267", "Si -2.213 -6.515 6.267", "Mo 3.405 -5.878 8.535", "Si 1.133 -7.193 8.496", "Si -1.088 -8.480 8.496", "Mo 4.540 -7.837 10.782", "Si 2.277 -9.147 10.779", "Si 0.037 -10.445 10.779", "Mo 5.675 -9.796 13.043", "Si 3.406 -11.110 13.043", "Si 1.178 -12.401 13.043", "Mo 6.809 -11.755 15.303", "Si 4.547 -13.066 15.307", "Si 2.307 -14.363 15.307", "Mo 7.944 -13.715 17.550", "Si 5.673 -15.030 17.589", "Si 3.451 -16.317 17.589", "Mo 9.079 -15.674 19.745", "Si 6.798 -16.995 19.818", "Si 4.596 -18.271 19.818"]}}, "run_times": ["r²SCAN relaxation of the crystal, in VASP (3 atoms): 440 s on 16 vCPUs (AMD EPYC).", "a search of cuts and their faces on the learned potential PET-MAD (21 atoms): 142 s on 16 vCPUs (AMD EPYC).", "r²SCAN relaxation of a slab, in VASP, 2 runs (21 atoms): 378 to 613 s each on 32 vCPUs (AMD EPYC).", "r²SCAN trial of moments, in VASP (21 atoms): 471 s on 32 vCPUs (AMD EPYC).", "r²SCAN relaxation of a slab, from a shake, in VASP (21 atoms): 948 s on 32 vCPUs (AMD EPYC).", "r²SCAN single point of the closed cell, in VASP (21 atoms): 348 s on 32 vCPUs (Intel Xeon).", "r²SCAN single point of a slab, in VASP, 2 runs (21 atoms): 388 to 1,449 s each on 32 vCPUs (AMD EPYC).", "r²SCAN single point of a partly opened cut, in VASP, 11 runs (21 atoms): 227 to 526 s each on 32 vCPUs (AMD EPYC, Intel Xeon).", "PBEsol relaxation of the crystal, in VASP (3 atoms): 74 s on 16 vCPUs (AMD EPYC).", "PBEsol single point of the closed cell, in VASP (21 atoms): 241 s on 32 vCPUs (AMD EPYC).", "PBEsol single point of a slab, in VASP, 2 runs (21 atoms): 212 to 233 s each on 32 vCPUs (AMD EPYC).", "PBEsol single point of a partly opened cut, in VASP (21 atoms): 228 s on 32 vCPUs (AMD EPYC).", "RPBE relaxation of the crystal, in VASP (3 atoms): 117 s on 16 vCPUs (AMD EPYC).", "RPBE single point of the closed cell, in VASP (21 atoms): 371 s on 32 vCPUs (AMD EPYC).", "RPBE single point of a slab, in VASP, 2 runs (21 atoms): 164 to 189 s each on 32 vCPUs (AMD EPYC, Intel Xeon).", "RPBE single point of a partly opened cut, in VASP (21 atoms): 241 s on 32 vCPUs (AMD EPYC).", "r²SCAN+rVV10 single point of the closed cell, in VASP (21 atoms): 425 s on 32 vCPUs (Intel Xeon).", "r²SCAN+rVV10 single point of a slab, in VASP, 2 runs (21 atoms): 416 to 561 s each on 32 vCPUs (AMD EPYC, Intel Xeon).", "r²SCAN+rVV10 single point of a partly opened cut, in VASP (21 atoms): 421 s on 32 vCPUs (AMD EPYC).", "a search of faces in a wider cell on the learned potential PET-MAD, 2 runs (42 atoms): 489 to 618 s each on 16 vCPUs (AMD EPYC).", "r²SCAN phonons and stiffness of the unstrained crystal, in VASP (24 atoms): 1,636 s on 32 vCPUs (AMD EPYC)."]}